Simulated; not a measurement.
{"material": "amorphous W₈₀La₂₀", "nominal_atomic_percent": {"La": 20.0, "W": 80.0}, "how_its_cells_were_made": "The learned potential PET-MAD-S 1.6 cooled 6 melts of about 100 atoms (starting temperature 2800 to 2900 K) at 22 to 66 K/ps, with its pressure corrected to DFT's, to 45% of their starting temperature, and then to 300 K in a few ps. VASP, in r²SCAN at one k-point, without spin, then relaxed each glass's atoms and volume at 0 K. So fast a quench leaves more disorder than a real glass has, and the composition may really crystallise or unmix.", "caution": "Some of these results are doubtful; see the notes after them.", "cells": 6, "density": {"method": "The volume that VASP's r²SCAN gave after the learned potential's quench.", "known_error": "Against 31 measured amorphous metals it was 3% high on average, and its root-mean-square error in a change was 9%.", "g_per_cm3": 13.8}, "resistivity": {"method": "Calculated by the Kubo–Greenwood formula, in r²SCAN without spin, by our plane-wave PAW DFT code, at 500 eV on a shifted 3×3×3 mesh. The formula's delta function is broadened to a half-width of 0.1 eV at 1/e of its height. The cells' conductivities are averaged over the axes and then over the cells. The structure is VASP's relaxed one, with no thermal motion, so the temperature enters only by the Fermi function. Spin–orbit coupling, localisation beyond the cell, and a real sample's impurities, voids and surfaces are left out.", "known_error": "It narrowly missed our bar on 93 measured amorphous metals with under 40% of Mn, Fe and Co. It was about 10% low on average, and the root-mean-square error of the logarithm was 26% (32% among films), against 53% for one constant. By a split made afterwards, the 71 that are based on transition metals give 21% against 28%, with 83% of clearly different pairs in the right order, where our bar is 85%. All ten that measure over 300 µΩ cm came out at 0.4 to 0.7 of that. Only one of the 93 held nitrogen, and none was a boride or phosphide of an early transition metal.", "numerical_tests": "In tests on other cells, a 4×4×4 mesh moved seven resistivities by −2 to +7%. In PBEsol, 200 atoms moved three glasses' by about 1%, and raised a better conductor's by 19%. Our own sum on VASP's matrix elements agreed within 3% in three cells, in r²SCAN and PBEsol.", "cautions": ["Some of these results are doubtful; see the notes after them."], "at_300_k_microohm_cm": 151.0, "its_standard_error_over_the_cells": 1.0, "by_cell_microohm_cm": {"1": 149.0, "2": 154.0, "3": 151.0, "4": 152.0, "5": 146.0, "6": 152.0}, "at_other_broadenings_microohm_cm": {"0.05 eV": 156.0, "0.2 eV": 146.0, "0.4 eV": 142.0}, "notes_on_the_results": {"cautions": ["In cells 4 and 6, the program found no broadening at which the conductivity is level at 300 K.", "Among the checked alloys that were calculated at 100 to 200 µΩ cm, one constant did as well as this method (22%), so a small difference from another such alloy may not be real."]}}, "thermal_conductivity": {"method": "The electrons' part is from the same Kubo–Greenwood sums, in r²SCAN without spin, by our plane-wave PAW DFT code. The vibrations' part is by the harmonic theory of Allen and Feldman, in r²SCAN without spin, by our plane-wave PAW DFT code. That relaxed the atoms of cells 1 and 2 again, and found the force constants by perturbation theory, at 500 eV and Γ with the levels smeared by 0.2 eV. They were interpolated to 4×4×4 wavevectors, and the theory's delta function was given a standard deviation of 0.38 to 0.39 meV. The structure is frozen at every temperature. Anharmonicity and the long free paths of sound waves are left out.", "known_error": "It failed our check on 17 totals from laboratories, with a root-mean-square error of the logarithm of 44%, against 42% for a guess from one resistivity for all. Without one paper's three Fe–Sn films, whose values are indirect, those are 27 and 39%. By a split made afterwards, the seven non-magnetic ones, all bulk glasses of Zr or Pd, give 9 and 15%, but are too few to judge by. The electrons' part has the resistivity's error. In five non-magnetic glasses the vibrations' part was 0.4 to 0.8 of what the measured total leaves after the Wiedemann–Franz law. Only room temperature was compared.", "total_at_300_k_w_per_m_k": 5.32, "electrons_part_at_300_k_w_per_m_k": 4.93, "their_lorenz_number_v2_per_k2": 2.48e-08, "vibrations_part_at_300_k_w_per_m_k": 0.38, "total_by_temperature_w_per_m_k": {"100 K": 1.95, "150 K": 2.8, "200 K": 3.65, "250 K": 4.48, "300 K": 5.32, "400 K": 6.97, "500 K": 8.64, "600 K": 10.3}}, "thermopower": {"method": "The same Kubo–Greenwood sums, in r²SCAN without spin, by our plane-wave PAW DFT code.", "known_error": "It isn't converged in the mesh or the broadening, and halving or doubling that flipped its sign in about a third of 270 alloys. In three papers' nine glasses, eight of them based on Ca or Ga, its sign was right, and its root-mean-square error was 4 µV/K, against 6 for guessing zero. It didn't follow their changes with composition.", "at_300_k_microvolt_per_k": 0.6, "its_standard_error_over_the_cells": 0.9, "at_other_broadenings_microvolt_per_k": {"0.05 eV": 2.1, "0.2 eV": 0.4}}, "density_of_states": {"method": "Our sums over the same levels, in r²SCAN without spin, by our plane-wave PAW DFT code, each broadened by exp(−x²/s²) with s = 0.15 eV, and counting both spins.", "known_error": "It wasn't checked against measurements. A measured Sommerfeld coefficient is larger than the bare one, by the electrons' coupling to vibrations and spins.", "at_the_fermi_level_per_ev_and_atom": 0.85, "bare_sommerfeld_coefficient_mj_per_k2_and_mole_of_atoms": 2.0, "by_depth_below_the_fermi_level_per_ev_and_atom": {"0.5 eV": 0.98, "1 eV": 1.02, "1.5 eV": 1.08, "2 eV": 1.12, "2.5 eV": 1.17, "3 eV": 1.14, "3.5 eV": 0.89, "4 eV": 0.54, "4.5 eV": 0.51, "5 eV": 0.68, "5.5 eV": 0.59, "6 eV": 0.23, "6.5 eV": 0.14, "7 eV": 0.11, "7.5 eV": 0.06, "8 eV": 0.06}}, "thermodynamics": {"method": "Our harmonic sums over the modes of cells 1 and 2, in r²SCAN without spin, by our plane-wave PAW DFT code, at constant volume and with no part for electrons or spins.", "known_error": "They weren't checked against measurements. They leave out anharmonicity, expansion, the glass transition and the configurational entropy.", "heat_capacity_j_per_g_k": {"100 K": 0.11, "150 K": 0.126, "200 K": 0.133, "250 K": 0.136, "300 K": 0.138, "400 K": 0.14, "500 K": 0.141, "600 K": 0.142}, "vibrational_entropy_at_300_k_j_per_k_and_mole_of_atoms": 41.9, "zero_point_energy_mev_per_atom": 22.3}, "notes_on_the_results": {"caution": ["Some or all of this alloy's cells have partly unmixed, into domains about as wide as a cell. So the values can depend on the cell's size, and needn't be a uniform glass's."], "remarks": ["1 of the 6 melts showed Bragg peaks at first, and ended amorphous only when cooled again, faster."]}, "run_times": ["r²SCAN ground state and Kubo–Greenwood sums in our DFT code, 6 runs (100 atoms): 502 to 563 s each on 16 vCPUs (AMD EPYC).", "r²SCAN relaxation, perturbation theory and Allen–Feldman sums in our DFT code, 2 runs (100 atoms): 4,139 to 4,237 s each on 16 vCPUs (AMD EPYC)."]}